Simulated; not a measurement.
{"formula": "Tl2VTe3O12", "space_group": "R-3m", "property": "electric field gradients and quadrupole couplings", "method": {"name": "r²SCAN", "program": "dft", "known_error": "In our tests on 74 crystals, none a known magnet or with a U, 83 quadrupole couplings lay typically 10% from the measured ones, but small ones can be far off, and in four salts with nearly degenerate d orbitals Fe's Mössbauer splittings were mostly 1.6 to 3 times too large."}, "notes": ["The gradients are for atoms at rest. Vzz is the tensor's principal value of largest size. A coupling is the size of eQVzz/h, for the isotope's tabulated quadrupole moment Q (Stone, IAEA, INDC(NDS)-0833, 2021). A site's number counts its element's sites in the structure's order.", "Spin–orbit coupling is left out, which can move the gradients at and beside Tl and Te. In our tests it moved some heavy elements' by next to nothing, and Bi's in Bi₂Se₃ by over half.", "We haven't compared a gradient at Tl with measurement, so the known error doesn't cover it.", "The gradients are those of the magnetic state, whose order, uneven filling of the orbitals or slight distortion can give a site a gradient or an asymmetry that the structure's symmetry forbids. Where it makes a site's atoms differ, the largest is given. An NQR line leaves out the hyperfine field of that order, which would split it.", "The remaining notes are on the crystal's structure and ground state.", "r²SCAN can choose the wrong magnetic order, or give one to a crystal that really has none."], "caution": "The crystal's structure or ground state is in some doubt; see the notes after the results.", "structure": {"cell": {"a": 7.181, "c": 17.149}, "sites": [["Tl", "6c", 0, 0, 0.3648], ["V", "3a", 0, 0, 0], ["Te", "9d", 0.5, 0, 0.5], ["O", "18h", 0.1288, 0.8712, 0.9396], ["O", "18h", 0.131, 0.869, 0.1933]], "relaxed_in": "r²SCAN", "starting_structure": "a guess, made by putting other elements into another crystal's structure, and relaxing or resizing it with learned potentials"}, "values": {"sites": {"Tl": {"Vzz_1e21_V_per_m2": -0.049, "asymmetry": 0.0}, "V": {"Vzz_1e21_V_per_m2": -9.81, "asymmetry": 0.0, "Vzz_axis": "along c", "isotope": "51V", "quadrupole_coupling_size_MHz": 12.3, "highest_NQR_line_MHz": 2.64}, "Te": {"Vzz_1e21_V_per_m2": -16.9, "asymmetry": 0.24}, "O1": {"Vzz_1e21_V_per_m2": 12.7, "asymmetry": 0.15, "isotope": "17O", "quadrupole_coupling_size_MHz": 7.88, "highest_NQR_line_MHz": 2.35}, "O2": {"Vzz_1e21_V_per_m2": 13.8, "asymmetry": 0.6, "isotope": "17O", "quadrupole_coupling_size_MHz": 8.55, "highest_NQR_line_MHz": 2.42}}}, "ground_state": {"method": "r²SCAN", "program": "dft", "energy_above_hull_meV_per_atom": 2, "magnetic_order": "antiferromagnetic"}, "notes_on_the_results": {"notes": ["By Löwdin's projections, V's d orbitals hold 3.14 electrons, and dxy + dx²−y² − (dxz + dyz)/2 − dz² is −0.59, with z along the axis of Vzz. These counts move charge from anions to cations, so they compare only between sites with like neighbours, and to about 0.03 electron. A positive imbalance makes Vzz more positive, but uneven p orbitals, which aren't counted, often outweigh it.", "The remaining notes are on the crystal's structure and ground state.", "The ground state's band edges weren't searched for again with spin–orbit coupling, so its gap with that may be too wide.", "Without a U, the gap in r²SCAN of a compound with moments on an open d shell can be several times too narrow."]}, "run_times": {"this_property": ["r²SCAN single point with electric field gradients (36 atoms, 98 k-points, spin-polarised): 40 s on 16 vCPUs (Intel Xeon).", "r²SCAN single point (36 atoms, 98 k-points, spin-polarised): 45 s on 16 vCPUs (Intel Xeon).", "Together these used 23 vCPU-minutes."]}}